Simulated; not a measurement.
{"material": "amorphous Si₆₆H₃₄ at 2.067 g/cm³", "nominal_atomic_percent": {"H": 34.0, "Si": 66.0}, "how_its_cells_were_made": "Learned potentials (NEPs) cooled 6 melts of about 130 atoms (starting temperature 1900 to 2200 K) at 4.2 to 71 K/ps, at the stated density. Of several coolings of each, the amorphous one of lowest energy was annealed by the learned potential PET-MAD. The amorphous ones were 6 from NEP89. VASP, in r²SCAN+rVV10 without spin, then relaxed each glass's atoms at 0 K. Springs hindered gas molecules from forming while it was hot. The density is an input. So fast a quench leaves far more dangling bonds than a real film has, and the composition may really crystallise or unmix.", "cell": "Number 1 of 6. One cell's values scatter about the glass's.", "atoms_in_the_cell": {"H": 44, "Si": 86}, "structure": {"method": "A learned potential's quench, last relaxed in r²SCAN+rVV10 by our DFT code.", "cubic_cell_side_angstrom": 12.549, "positions_angstrom": {"H": [[9.55, 8.5, 3.19], [4.23, 9.41, 4.22], [7.85, 10.25, 5.92], [9.71, 11.77, 6.07], [11.76, 9.11, 6.3], [10.95, 10.25, 2.33], [11.46, 12.06, 11.43], [10.52, 2.91, 11.89], [5.23, 7.95, 2.78], [10.46, 6.68, 1.87], [12.05, 11.67, 6.55], [9.17, 0.43, 12.01], [7.4, 7.39, 1.82], [10.52, 1.2, 10.24], [10.92, 10.74, 7.8], [3.16, 7.35, 3.81], [2.34, 11.63, 11.13], [0.38, 8.72, 9.58], [1.35, 2.8, 3.34], [12.21, 2.8, 5.07], [3.83, 0.11, 1.12], [5.0, 9.78, 6.3], [3.35, 8.03, 6.23], [0.77, 0.27, 10.78], [1.24, 9.97, 7.85], [12.07, 8.59, 3.12], [10.51, 1.53, 5.31], [10.45, 10.13, 4.65], [8.83, 5.53, 0.59], [8.86, 1.44, 1.6], [11.78, 1.12, 7.69], [10.53, 12.26, 1.07], [8.69, 5.37, 3.11], [12.0, 1.47, 3.39], [1.21, 10.65, 5.17], [9.27, 5.23, 7.31], [1.9, 7.63, 8.34], [0.46, 10.97, 10.33], [10.55, 12.26, 3.24], [3.16, 5.58, 6.12], [4.35, 9.13, 0.23], [3.68, 2.79, 4.04], [9.0, 9.35, 1.31], [6.99, 8.98, 4.16]], "Si": [[4.26, 10.47, 3.18], [11.28, 3.93, 8.93], [3.44, 1.23, 9.27], [5.83, 4.7, 0.74], [2.15, 10.12, 1.87], [6.26, 11.88, 0.04], [8.9, 2.8, 2.23], [1.62, 3.03, 6.86], [10.49, 4.45, 6.77], [11.08, 3.54, 2.11], [0.89, 12.07, 1.61], [7.28, 7.73, 4.93], [8.15, 11.35, 2.54], [5.25, 0.3, 6.62], [8.08, 4.25, 0.65], [7.35, 0.31, 4.1], [3.56, 3.2, 8.11], [1.33, 1.5, 10.16], [4.63, 3.22, 11.92], [10.29, 10.11, 9.0], [5.5, 6.27, 5.72], [9.72, 7.95, 8.39], [7.99, 3.09, 11.21], [2.73, 2.91, 0.64], [7.81, 2.63, 4.27], [12.18, 9.75, 10.36], [1.69, 5.29, 6.25], [11.49, 7.77, 6.88], [2.89, 8.99, 12.49], [7.75, 5.36, 6.27], [1.07, 3.17, 11.7], [0.08, 2.17, 8.32], [9.87, 9.95, 3.3], [3.16, 12.4, 7.49], [5.2, 10.93, 10.73], [5.53, 6.16, 9.99], [2.71, 4.97, 1.71], [0.09, 3.46, 3.82], [4.78, 4.84, 2.8], [6.66, 8.16, 0.77], [4.59, 6.94, 3.65], [0.45, 5.66, 4.34], [4.15, 8.89, 7.15], [0.78, 6.76, 7.88], [6.23, 1.57, 11.64], [8.86, 6.15, 4.38], [5.87, 3.98, 4.74], [9.52, 9.67, 12.5], [5.55, 0.44, 9.75], [1.92, 5.2, 10.91], [6.72, 9.44, 9.85], [11.0, 6.19, 5.28], [2.01, 0.98, 5.79], [0.85, 6.25, 2.19], [6.19, 10.3, 1.8], [8.0, 8.29, 11.41], [2.63, 10.27, 8.27], [12.53, 5.73, 9.8], [8.27, 11.13, 9.5], [2.74, 0.91, 1.77], [7.13, 3.7, 7.75], [8.56, 1.9, 7.87], [2.97, 10.39, 10.6], [12.01, 12.53, 3.41], [11.34, 5.67, 1.2], [9.53, 2.5, 5.88], [5.28, 2.73, 6.67], [8.47, 11.68, 11.81], [2.94, 6.6, 12.53], [11.18, 6.56, 11.54], [11.68, 0.12, 0.21], [0.41, 11.89, 5.4], [9.73, 2.39, 9.82], [5.1, 12.41, 4.31], [3.93, 4.49, 9.98], [5.25, 6.67, 12.24], [11.69, 8.76, 12.4], [7.45, 4.89, 9.79], [0.46, 8.52, 1.96], [7.2, 0.05, 7.97], [9.16, 6.59, 10.28], [7.78, 7.55, 7.17], [3.39, 1.34, 3.94], [5.81, 7.84, 8.38], [11.68, 2.47, 0.17], [8.23, 11.69, 5.93]]}}, "density": {"method": "It's an input.", "g_per_cm3": 2.07}, "pressure": {"method": "The static pressure at that density, in r²SCAN+rVV10 by our DFT code.", "known_error": "It was within 1.5 GPa of VASP's in 19 films. It depends on the quench, and isn't a prediction of a deposited film's stress.", "gpa": 3.6}, "thermal_conductivity": {"method": "Calculated by the harmonic theory of Allen and Feldman, in r²SCAN+rVV10 without spin, by our plane-wave PAW DFT code. That relaxed the cell's atoms again at its volume, to 0.003 eV/Å, and found its force constants by perturbation theory, at 500 eV and the k-point (¼, ¼, ¼). They were interpolated to 4×4×4 wavevectors, with the long-ranged forces of the Born charges. A mode's diffusivity sums its couplings to the others by the heat flux, and we gave that sum's delta function a Gaussian's standard deviation of 1.1 meV, which is four spacings of the lower half of the modes. The modes have Bose–Einstein statistics, and the structure is frozen at every temperature. Anharmonicity, the long free paths of sound waves, any electrons' heat and a film's interfaces are left out.", "known_error": "It failed its check, and can read far too low. For 17 films of silicon nitride, silicon and carbon at room temperature, it gave a median 0.7 of the measured value, and 0.4 to 1.0 for eight in ten. It told them apart no better than one constant does. Hydrogenated silicon came out at a third of the measured value, and a bulk diamond-like carbon at under a tenth. Three carbon films read 0.8 to 1.5 at room temperature, and 0.4 to 0.9 at 100 K.", "at_300_k_w_per_m_k": 0.489, "along_x_y_and_z_at_300_k_w_per_m_k": [0.488, 0.474, 0.507], "by_temperature_w_per_m_k": {"100 K": 0.303, "150 K": 0.385, "200 K": 0.435, "250 K": 0.468, "300 K": 0.489, "400 K": 0.515, "500 K": 0.529, "600 K": 0.537}}, "dielectric_response": {"method": "Perturbation theory in r²SCAN+rVV10 by our DFT code, on a shifted 2×2×2 mesh, with the ions' part from the harmonic modes at Γ. One soft mode can dominate that part in a cell.", "known_error": "These weren't checked against measurements, and defect levels in a quenched cell's gap can inflate them. In 16 cells the electronic constant was a median 7% above that of a method in VASP, and the static one 11%.", "electronic_dielectric_constant": 11.7, "static_dielectric_constant": 15.8, "mean_born_charges_e": {"H": -0.62, "Si": 0.32}}, "run_times": ["r²SCAN+rVV10 relaxation, perturbation theory with a field and Allen–Feldman sums in our DFT code (130 atoms): 1,887 s on 16 vCPUs (AMD EPYC)."]}